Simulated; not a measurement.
{"material": "LaSi on AlGaAs₂(110)", "family": "semiconductors under one contact", "design": {"semiconductor": "AlGaAs2", "face": "(110)", "contact": "LaSi"}, "name": "LaSi on AlGaAs₂(110)", "semiconductor": "AlGaAs2", "semiconductor_face": "(110)", "contact": "LaSi", "contact_structure": "FeB type", "contact_space_group": "Pnma", "spin": "none, so any magnetic order is left out", "terminating_element": null, "segregated_element": null, "method": "Periodic cells of alternating semiconductor and contact, each with two interfaces and its own orientation of the contact, which takes the strain. The learned potential PET-MAD chose each cell's endings and arrangement. Our DFT code then relaxed all but the semiconductor's middle in r²SCAN (PAW, 480 eV). A barrier joins r²SCAN's Fermi level to the bulk's HSE06 band edges through the electrostatic potential in that middle, with spin–orbit coupling in the valence edge. It and the interface energy are means of the cell's two interfaces. The interface energy is against the bulk semiconductor and the strained contact, whose strain energy is the learned potential's, at the chemical potentials given, which are in the middle of any range that is left free, and against the pure element for any added atoms. That with no reservoir has each cell at the potentials that favour it least, of those that the two crystals allow with the difference between the two mixed elements held as given. A relaxation has settled once its forces are under 0.12 eV/Å and the next step promises under 0.03 eV, or once they are under 0.35 eV/Å and two steps have gained under 0.03 eV.", "check_against_measurements": {"summary": "The calculated electron barriers were compared with 84 published values, for cleanly laid metals and a few silicides on 16 semiconductors, and their difference between two semiconductors under one contact was 0.42 eV off (root mean square), or 0.38 eV without two partly finished cases. Diamond, SiC, GaN and ZnO were then set aside, as their barriers had been 0.6 to 1.2 eV off in separate checks of changing the contact, and on the other eleven it was 0.30 eV off, against 0.58 eV for predicting none, with barriers that were 0.16 eV too low on average, and nearly 0.4 eV on ZnS, ZnTe and CdTe. The difference between two contacts on one III–V crystal was worse than predicting none, and so was that between two nitrides or other such compounds on Si or Ge. On Ge, counting a later comparison, six of the seven contacts that were calculated under 0.35 eV measure 0.49 to 0.60. The ordered alloys, InAs, GaSb, AlSb, AlP, BP, BAs, BeTe, CdSe, the polar faces of CdS, compound contacts on any of these but Si and Ge, hole barriers, interface energies and the effect of changing the face are unchecked.", "properties": {"electron barrier": {"bar": "missed, with an error in a change of 0.42 eV, against a bar of 0.40 and 1.50 for predicting no change, once two partly finished cases are counted", "least_change_taken_as_resolved": "0.45 eV"}}, "failed": {"a barrier's change between two contacts on one III–V crystal": "an error in a change of 0.22 eV, against a bar of 0.40 and 0.17 for predicting no change", "a barrier's change between two nitrides or other such compounds on Si or Ge": "an error in a change of 0.36 eV, against a bar of 0.40 and 0.26 for predicting no change"}}, "notes": ["arsenic's chemical potential is against its layers as r²SCAN relaxed them, which lie much further apart than in grey arsenic", "every interface is clean and at 0 K; the search lets the outer 3 to 4 Å of each crystal mix, which for a reactive metal can take up most or all of the contact, as that may be only 11 Å thick", "the search is short and can miss the lowest arrangement, and the barriers have no image lowering or band bending", "the k-mesh is shifted to leave out the zone's centre, so states at a band's very edge aren't sampled; a negative barrier means that the Fermi level lies in the band, and its size is rough", "VASP supplied the band edges' small steps from the k-mesh to the true extrema, and the spin–orbit shift", "the two mixed elements' chemical potentials differ as the energies of formation of AlAs and GaAs do, or as nearly as the contact allows", "AlGaAs₂ is an ordered crystal, which stands for the alloy with equal parts", "a parent compound's calculated gap is 0.2 to 0.4 eV too narrow, so this crystal's is probably narrower than the real alloy's"], "caution": "Some of these results are doubtful; see the notes after them.", "electron_barrier_eV": 0.96, "hole_barrier_eV": 0.78, "hse06_band_gap_eV": 1.74, "interface_energy_J_per_m2": -0.61, "interface_energy_with_no_reservoir_J_per_m2": 0.3, "values_are": "means over the cells", "cells_without_a_result": 0, "barrier_standard_error_eV": 0.16, "barrier_standard_error_is": "from the difference between a cell's two interfaces", "chemical_potentials_against_the_elements_eV": {"Al": -0.79, "Ga": -0.45, "As": -0.45, "La": -0.8, "Si": -0.8}, "cells": [{"contact_face": "(100)", "contact_strains_percent": [0.1, -6.7], "area_angstrom2": 45.5, "formula": "Al12As28Ga12La17Si12", "electron_barrier_eV": 1.11, "hole_barrier_eV": 0.63, "interface_energy_J_per_m2": -0.55, "rough_electron_barriers_at_the_semiconductors_upper_and_lower_faces_from_the_field_in_its_middle_eV": [1.32, 0.9], "k_mesh": [4, 4, 1], "largest_force_eV_per_angstrom": 0.084, "relaxation_settled": true, "thickest_mixed_layer_angstrom": 2.4, "contact_atoms": 29, "contact_atoms_over_3.6_angstrom_from_the_semiconductors": 20, "structure_from_the_learned_potential": {"lattice_angstrom": [[4.015, 5.667, 0.0], [-4.015, 5.667, 0.0], [-0.427, -3.922, 42.462]], "species": ["Si", "Si", "Si", "Si", "La", "La", "La", "La", "As", "As", "Ga", "As", "As", "La", "Ga", "Al", "Al", "As", "As", "Ga", "As", "Ga", "As", "Al", "Al", "As", "As", "Ga", "As", "Ga", "As", "Al", "Al", "As", "As", "Ga", "As", "Ga", "As", "Al", "Al", "As", "As", "Ga", "As", "Ga", "As", "As", "As", "Al", "Al", "Ga", "Ga", "As", "As", "Al", "Al", "As", "As", "As", "As", "La", "La", "La", "La", "Si", "Si", "Si", "Si", "La", "La", "La", "La", "Si", "Si", "Si", "Si", "La", "La", "La", "La"], "cartesian_positions_angstrom": [[0.425, 8.688, -16.454], [0.412, 3.051, -16.455], [-1.6, 7.401, -15.824], [2.429, 7.41, -15.82], [2.472, 4.619, -14.842], [-1.625, 4.615, -14.804], [0.419, 1.857, -13.26], [0.42, 7.585, -13.193], [0.461, 4.742, -12.773], [0.375, 10.401, -12.456], [2.232, 4.098, -11.173], [1.748, 7.412, -10.298], [-2.225, 7.461, -10.331], [-1.286, 4.697, -10.52], [3.657, 5.954, -10.047], [-2.007, 8.518, -8.061], [2.012, 8.456, -8.033], [0.023, 10.007, -8.103], [0.019, 4.234, -7.954], [4.015, 5.667, -6.022], [-2.007, 7.089, -6.022], [0.0, 5.667, -6.022], [2.007, 7.089, -6.022], [2.007, 2.833, -4.015], [2.007, 8.5, -4.015], [0.0, 9.911, -4.015], [0.0, 4.245, -4.015], [4.015, 5.667, -2.007], [-2.007, 7.089, -2.007], [0.0, 5.667, -2.007], [2.007, 7.089, -2.007], [-2.007, 8.5, 0.0], [2.007, 8.5, 0.0], [0.0, 9.911, 0.0], [0.0, 4.245, 0.0], [4.015, 5.667, 2.007], [-2.007, 7.089, 2.007], [0.0, 5.667, 2.007], [2.007, 7.089, 2.007], [-2.007, 8.5, 4.015], [2.007, 8.5, 4.015], [0.0, 9.911, 4.015], [0.0, 4.245, 4.015], [4.015, 5.667, 6.022], [-2.007, 7.089, 6.022], [0.0, 5.667, 6.022], [2.007, 7.089, 6.022], [-0.003, 4.253, 8.052], [-0.003, 9.919, 8.05], [2.004, 8.512, 8.013], [-2.01, 8.512, 8.013], [-0.003, 5.655, 10.101], [-0.003, 11.32, 10.1], [2.005, 7.063, 9.99], [-2.011, 7.063, 9.99], [1.999, 8.525, 11.914], [-2.015, 8.525, 11.914], [-0.009, 9.986, 12.156], [-0.009, 4.319, 12.156], [2.031, 7.433, 14.095], [-1.984, 7.433, 14.095], [1.966, 4.63, 14.707], [-2.048, 4.63, 14.707], [0.001, 7.542, 16.283], [0.001, 1.875, 16.283], [-0.016, 10.411, 17.356], [-0.016, 4.744, 17.356], [-2.018, 3.45, 17.961], [1.997, 3.45, 17.961], [1.995, 6.256, 19.307], [-2.019, 6.256, 19.307], [-0.009, 3.457, 20.393], [-0.009, 9.123, 20.393], [-0.011, 0.616, 21.727], [-0.012, 6.282, 21.728], [1.995, 7.622, 22.239], [-2.019, 7.622, 22.24], [1.997, 4.789, 23.576], [-2.018, 4.789, 23.576], [-0.016, 1.992, 24.662], [-0.01, 7.66, 24.664]]}, "structure_relaxed_in_r2scan": {"lattice_angstrom": [[4.015, 5.667, 0.0], [-4.015, 5.667, 0.0], [-0.372, -3.933, 42.585]], "species": ["Si", "Si", "Si", "Si", "La", "La", "La", "La", "As", "As", "Ga", "As", "As", "La", "Ga", "Al", "Al", "As", "As", "Ga", "As", "Ga", "As", "Al", "Al", "As", "As", "Ga", "As", "Ga", "As", "Al", "Al", "As", "As", "Ga", "As", "Ga", "As", "Al", "Al", "As", "As", "Ga", "As", "Ga", "As", "As", "As", "Al", "Al", "Ga", "Ga", "As", "As", "Al", "Al", "As", "As", "As", "As", "La", "La", "La", "La", "Si", "Si", "Si", "Si", "La", "La", "La", "La", "Si", "Si", "Si", "Si", "La", "La", "La", "La"], "cartesian_positions_angstrom": [[0.361, 8.693, -16.446], [0.352, 3.084, -16.444], [-1.678, 7.399, -15.856], [2.374, 7.402, -15.851], [2.439, 4.634, -14.793], [-1.704, 4.632, -14.789], [0.336, 1.845, -13.248], [0.351, 7.595, -13.224], [0.359, 4.736, -12.778], [0.255, 10.377, -12.285], [2.052, 4.245, -11.079], [1.822, 7.451, -10.339], [-2.16, 7.549, -10.408], [-1.23, 4.796, -10.414], [3.7, 5.989, -10.046], [-1.956, 8.511, -8.083], [2.038, 8.423, -8.044], [0.064, 10.024, -8.117], [0.054, 4.184, -7.909], [4.015, 5.667, -6.022], [-2.007, 7.089, -6.022], [0.0, 5.667, -6.022], [2.007, 7.089, -6.022], [2.007, 2.833, -4.015], [2.007, 8.5, -4.015], [0.0, 9.911, -4.015], [0.0, 4.245, -4.015], [4.015, 5.667, -2.007], [-2.007, 7.089, -2.007], [0.0, 5.667, -2.007], [2.007, 7.089, -2.007], [-2.007, 8.5, 0.0], [2.007, 8.5, 0.0], [0.0, 9.911, 0.0], [0.0, 4.245, 0.0], [4.015, 5.667, 2.007], [-2.007, 7.089, 2.007], [0.0, 5.667, 2.007], [2.007, 7.089, 2.007], [-2.007, 8.5, 4.015], [2.007, 8.5, 4.015], [0.0, 9.911, 4.015], [0.0, 4.245, 4.015], [4.015, 5.667, 6.022], [-2.007, 7.089, 6.022], [0.0, 5.667, 6.022], [2.007, 7.089, 6.022], [-0.002, 4.261, 8.046], [-0.002, 9.928, 8.045], [2.006, 8.517, 8.006], [-2.009, 8.517, 8.006], [-0.0, 5.66, 10.093], [-0.0, 11.327, 10.092], [2.006, 7.064, 9.965], [-2.009, 7.065, 9.965], [2.003, 8.524, 11.883], [-2.011, 8.524, 11.884], [-0.009, 9.994, 12.146], [-0.009, 4.326, 12.147], [2.06, 7.404, 14.039], [-1.951, 7.404, 14.04], [1.952, 4.608, 14.684], [-2.062, 4.608, 14.684], [0.013, 7.528, 16.234], [0.013, 1.86, 16.23], [-0.02, 10.426, 17.353], [-0.021, 4.761, 17.352], [-2.015, 3.455, 17.929], [1.994, 3.457, 17.928], [1.996, 6.288, 19.279], [-2.03, 6.289, 19.278], [-0.016, 3.486, 20.447], [-0.015, 9.154, 20.448], [-0.015, 0.607, 21.777], [-0.017, 6.271, 21.767], [1.991, 7.667, 22.285], [-2.024, 7.667, 22.286], [1.991, 4.787, 23.624], [-2.024, 4.786, 23.622], [-0.021, 1.964, 24.788], [-0.012, 7.634, 24.782]]}}, {"contact_face": "(010)", "contact_strains_percent": [-5.5, -6.7], "area_angstrom2": 45.5, "formula": "Al12As29Ga14La16Si12", "electron_barrier_eV": 0.81, "hole_barrier_eV": 0.93, "interface_energy_J_per_m2": -0.67, "rough_electron_barriers_at_the_semiconductors_upper_and_lower_faces_from_the_field_in_its_middle_eV": [1.07, 0.55], "depth_of_the_deepest_atom_whose_bonding_differs_from_the_bulks_angstrom": 4.1, "k_mesh": [6, 4, 1], "largest_force_eV_per_angstrom": 0.045, "relaxation_settled": true, "thickest_mixed_layer_angstrom": 3.2, "contact_atoms": 28, "contact_atoms_over_3.6_angstrom_from_the_semiconductors": 14, "structure_from_the_learned_potential": {"lattice_angstrom": [[0.0, 5.667, 0.0], [-8.029, 0.0, 0.0], [-2.974, -1.356, 43.061]], "species": ["Si", "Si", "La", "La", "As", "As", "La", "La", "Ga", "As", "Ga", "La", "Al", "As", "Al", "As", "As", "As", "Ga", "Ga", "Al", "Al", "As", "As", "Ga", "As", "Ga", "As", "Al", "Al", "As", "As", "Ga", "As", "Ga", "As", "Al", "Al", "As", "As", "Ga", "As", "Ga", "As", "Al", "Al", "As", "As", "Ga", "As", "Ga", "As", "As", "As", "Al", "Al", "Ga", "As", "As", "La", "Ga", "As", "As", "La", "La", "Si", "Si", "Si", "Si", "La", "La", "Si", "Si", "La", "La", "Si", "Si", "La", "La", "Si", "Si", "La", "La"], "cartesian_positions_angstrom": [[-0.978, 2.353, -18.81], [-4.995, 3.709, -18.755], [-2.115, 5.12, -18.762], [-6.204, 0.918, -18.693], [-4.436, 5.031, -16.756], [-0.469, 0.861, -16.536], [-3.279, 2.259, -16.409], [-7.215, 3.704, -16.27], [-2.1, 4.917, -15.334], [-5.55, 1.82, -14.314], [-3.355, 0.78, -13.575], [-0.232, 1.063, -13.4], [-5.856, 3.03, -12.174], [-0.096, 4.049, -12.205], [-2.362, 2.811, -12.018], [-3.992, 4.587, -12.013], [-6.018, 1.464, -10.169], [-1.977, 1.414, -10.007], [-8.008, 5.578, -10.088], [-4.012, 5.729, -9.901], [-6.044, 2.797, -8.062], [-1.977, 2.844, -8.01], [-8.01, 4.25, -8.037], [-4.027, 4.208, -8.01], [-4.015, 0.0, -6.022], [-6.022, 1.422, -6.022], [0.0, 0.0, -6.022], [-2.007, 1.422, -6.022], [-6.022, 2.833, -4.015], [-2.007, 2.833, -4.015], [-4.015, 4.245, -4.015], [0.0, 4.245, -4.015], [-4.015, 0.0, -2.007], [-6.022, 1.422, -2.007], [0.0, 0.0, -2.007], [-2.007, 1.422, -2.007], [-6.022, 2.833, 0.0], [-2.007, 2.833, 0.0], [-4.015, 4.245, 0.0], [0.0, 4.245, 0.0], [-4.015, 0.0, 2.007], [-6.022, 1.422, 2.007], [0.0, 0.0, 2.007], [-2.007, 1.422, 2.007], [-6.022, 2.833, 4.015], [-2.007, 2.833, 4.015], [-4.015, 4.245, 4.015], [0.0, 4.245, 4.015], [-4.015, 0.0, 6.022], [-6.022, 1.422, 6.022], [0.0, 0.0, 6.022], [-2.007, 1.422, 6.022], [-8.037, 4.271, 7.983], [-4.075, 4.252, 8.012], [-2.042, 2.873, 8.066], [-6.02, 2.769, 8.054], [-7.193, 5.141, 10.102], [-5.867, 1.464, 10.24], [-1.909, 2.335, 10.486], [-3.142, 5.275, 10.653], [-7.641, 3.044, 11.297], [-4.767, 3.906, 12.828], [-1.0, 5.35, 12.927], [-6.15, 1.012, 13.392], [-2.153, 2.486, 13.502], [-7.394, 3.807, 13.866], [-3.323, 5.392, 13.953], [-7.922, 2.475, 15.836], [-3.925, 0.997, 15.884], [-5.109, 3.827, 15.952], [-1.063, 5.316, 16.04], [-7.409, 3.762, 18.067], [-3.403, 5.341, 18.065], [-6.228, 0.965, 17.989], [-2.206, 2.485, 17.983], [-3.919, 0.948, 20.097], [-7.937, 2.476, 20.124], [-5.106, 3.784, 20.15], [-1.094, 5.304, 20.163], [-7.432, 3.733, 22.247], [-3.409, 5.34, 22.248], [-6.238, 0.916, 22.218], [-2.224, 2.478, 22.228]]}, "structure_relaxed_in_r2scan": {"lattice_angstrom": [[0.0, 5.667, 0.0], [-8.029, 0.0, 0.0], [-2.936, -1.836, 43.741]], "species": ["Si", "Si", "La", "La", "As", "As", "La", "La", "Ga", "As", "Ga", "La", "Al", "As", "Al", "As", "As", "As", "Ga", "Ga", "Al", "Al", "As", "As", "Ga", "As", "Ga", "As", "Al", "Al", "As", "As", "Ga", "As", "Ga", "As", "Al", "Al", "As", "As", "Ga", "As", "Ga", "As", "Al", "Al", "As", "As", "Ga", "As", "Ga", "As", "As", "As", "Al", "Al", "Ga", "As", "As", "La", "Ga", "As", "As", "La", "La", "Si", "Si", "Si", "Si", "La", "La", "Si", "Si", "La", "La", "Si", "Si", "La", "La", "Si", "Si", "La", "La"], "cartesian_positions_angstrom": [[-0.91, 2.653, -19.124], [-4.999, 3.469, -18.637], [-2.255, 5.286, -18.938], [-6.224, 0.841, -18.975], [-4.481, 5.022, -16.864], [-0.471, 0.699, -16.612], [-3.257, 2.194, -16.448], [-7.183, 3.594, -16.436], [-2.119, 4.817, -15.396], [-5.531, 1.812, -14.311], [-3.371, 0.753, -13.576], [-0.219, 1.002, -13.622], [-5.866, 3.003, -12.168], [-0.09, 4.063, -12.162], [-2.297, 2.788, -11.999], [-3.977, 4.541, -12.019], [-6.019, 1.46, -10.152], [-1.986, 1.414, -9.977], [-8.02, 5.584, -10.091], [-4.012, 5.716, -9.911], [-6.043, 2.798, -8.062], [-1.983, 2.85, -8.004], [-8.009, 4.259, -8.031], [-4.03, 4.214, -8.001], [-4.015, 0.0, -6.022], [-6.022, 1.422, -6.022], [0.0, 0.0, -6.022], [-2.007, 1.422, -6.022], [-6.022, 2.833, -4.015], [-2.007, 2.833, -4.015], [-4.015, 4.245, -4.015], [0.0, 4.245, -4.015], [-4.015, 0.0, -2.007], [-6.022, 1.422, -2.007], [0.0, 0.0, -2.007], [-2.007, 1.422, -2.007], [-6.022, 2.833, 0.0], [-2.007, 2.833, 0.0], [-4.015, 4.245, 0.0], [0.0, 4.245, 0.0], [-4.015, 0.0, 2.007], [-6.022, 1.422, 2.007], [0.0, 0.0, 2.007], [-2.007, 1.422, 2.007], [-6.022, 2.833, 4.015], [-2.007, 2.833, 4.015], [-4.015, 4.245, 4.015], [0.0, 4.245, 4.015], [-4.015, 0.0, 6.022], [-6.022, 1.422, 6.022], [0.0, 0.0, 6.022], [-2.007, 1.422, 6.022], [-8.026, 4.243, 7.943], [-4.06, 4.252, 7.991], [-2.035, 2.87, 8.058], [-6.005, 2.774, 8.052], [-7.358, 5.199, 10.088], [-5.905, 1.47, 10.223], [-1.872, 2.212, 10.436], [-3.281, 5.189, 10.693], [-7.649, 3.048, 11.278], [-4.814, 3.808, 12.924], [-1.19, 5.236, 12.931], [-6.19, 0.854, 13.295], [-2.201, 2.377, 13.478], [-7.434, 3.721, 13.806], [-3.355, 5.286, 14.071], [-7.873, 2.174, 15.489], [-3.86, 1.018, 15.919], [-5.238, 3.843, 16.029], [-1.041, 5.122, 16.082], [-7.363, 4.17, 18.481], [-3.416, 5.44, 18.103], [-6.249, 1.238, 17.959], [-2.025, 2.625, 17.865], [-3.895, 1.335, 19.877], [-7.864, 2.627, 20.259], [-5.029, 4.056, 20.397], [-1.2, 5.461, 20.462], [-7.427, 3.903, 22.326], [-3.414, 4.938, 22.886], [-6.13, 0.981, 22.513], [-2.14, 2.187, 22.414]]}}], "notes_on_the_results": {"notes": ["in cells 1 and 2 the two interfaces together are rich in the semiconductor's anions, as the search could choose among a face's endings and add atoms; a real contact with fewer to draw on could have another barrier", "in all of its cells the two crystals have mixed, so the interface isn't abrupt: the barrier there is that of the mixed layer found, and not of the contact's own crystal and face, and the interface energy includes the heat of that reaction, as far as this thin cell and short search let it go", "the search could add or remove atoms at the chemical potentials given, as if from a reservoir, and the interface energy includes what that gained; had the two crystals been their only source, with pure elements left over or the alloy's proportions shifted, the same cells would give 0.30 J/m², or less if those elements reacted in turn"]}, "run_times": ["structure search with the learned potential PET-MAD, 3 runs (81 to 121 atoms): 279 to 459 s each on 16 vCPUs (Intel Xeon).", "r²SCAN relaxation in our DFT code, 2 runs (81 to 83 atoms): 94 to 124 s each on 16 vCPUs (AMD EPYC, Intel Xeon).", "r²SCAN single point in our DFT code (81 atoms): 230 s on 16 vCPUs (AMD EPYC).", "r²SCAN single point in our DFT code (83 atoms): 98 s on 16 vCPUs (AMD EPYC)."]}